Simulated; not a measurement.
{"formula": "Cd2Zn2Te3Se", "space_group": "C2", "property": "surface energy and band edges", "of": {"face": "(1 1 -1)", "terminations": ["Te, with CdZn at 0.13 Å beneath it as cut", "CdTe, with ZnTe at 0.21 Å beneath it as cut"]}, "method": {"name": "r²SCAN+rVV10 on a slab, with HSE06 for the band edges that are marked so", "program": "dft", "known_error": "In our tests on ten faces, ionisation energies were on average 0.4 eV off in HSE06 and 0.8 in r²SCAN, and up to 1.1 and 1.7 too low (MgO), and seven faces' affinities 0.3 and 0.4 eV off on average, and up to 0.9 and 1.2; the surface energy is untested."}, "notes": ["The cut breaks 3.7 Zn–Te (2.63 to 2.64 Å), 1.9 Cd–Se (2.67 Å) and 1.9 Cd–Te (2.80 Å) bonds per nm², for the two new faces together.", "The slab's two sides differ, so its energy and stress are their means, and any pair of numbers is in the order of the terminations.", "The slab is bare and stoichiometric. A learned potential (PET-OMat) chose its cut and starting positions, from which r²SCAN+rVV10 relaxed it, with its middle held. A reconstruction may have been missed.", "The remaining notes are on the crystal's structure and ground state.", "The gap in r²SCAN+rVV10 is typically 20 to 30% too narrow, by our tests.", "With spin–orbit coupling a gap in r²SCAN+rVV10 is usually too narrow, so it needn't be nearer the real one than the gap without."], "structure": {"cell": {"a": 13.68, "b": 6.223, "c": 6.215, "beta": 116.54}, "sites": [["Cd", "4c", 0.1208, 0, 0.8609], ["Zn", "4c", 0.12, 0.4766, 0.3829], ["Te", "2a", 0, 0.711, 0], ["Te", "4c", 0.2501, 0.2364, 0.2751], ["Se", "2b", 0, 0.2624, 0.5]], "relaxed_in": "r²SCAN+rVV10", "starting_structure": "a calculated one from the Open Quantum Materials Database", "slab": {"atoms": 40, "thickness_A": 22.0, "surface_cell": {"a": 7.51, "b": 7.56, "gamma": 108.6}}}, "values": {"mean_surface_energy_J_per_m2": 0.42, "ionisation_energy_eV": [5.48, 5.54], "electron_affinity_eV": [4.17, 4.23], "ionisation_energy_hse06_eV": [5.72, 5.79], "electron_affinity_hse06_eV": [3.96, 4.03], "mean_tensile_surface_stress_averaged_over_directions_N_per_m": 0.3, "outer_atoms_move_out_from_slab_middle_A": [{"Te": 0.19}, {"Cd": -0.63, "Te": 0.25}]}, "ground_state": {"method": "r²SCAN+rVV10", "program": "dft", "energy_above_hull_meV_per_atom": 23, "magnetic_order": "none"}, "notes_on_the_results": {"notes": ["The values leave out spin–orbit coupling, which takes the crystal's gap from 1.31 to 1.10 eV, and can move both band edges.", "Another cut of this face gives 0.42 J/m², as the mean of its two sides."]}, "run_times": {"this_property": ["The learned potential PET-OMat, first guess at the structure, which DFT may not use (8 atoms): 8 s on 4 vCPUs (Intel Xeon).", "The learned potential PET-OMat, screening and relaxations of candidate slabs, 3 runs (at most 128 atoms): from 43 s (1 face) to 4.4 min (15 faces) on 16 vCPUs, summing to 5.9 min.", "r²SCAN+rVV10 relaxation in a fixed cell, 2 runs (40 atoms, 3 k-points, cell with vacuum, 4 steps): 83 s to 2.4 min each on 4 vCPUs (Intel Xeon).", "r²SCAN+rVV10 single point, 5 runs: from 16 s (8 atoms, 54 k-points) to 1.8 min (40 atoms, 8 k-points, cell with vacuum) on 4 vCPUs, summing to 4.5 min.", "r²SCAN+rVV10 relaxation in a fixed cell, 6 runs (cell with vacuum): from 27 s (24 atoms, 9 k-points, 4 steps) to 60 s (64 atoms, 3 k-points, 5 steps) on 16 vCPUs (AMD EPYC), summing to 4.4 min.", "r²SCAN+rVV10 single point, 8 runs (cell with vacuum): from 17 s (24 atoms, 9 k-points) to 71 s (64 atoms, 8 k-points) on 16 vCPUs (AMD EPYC), summing to 5.1 min.", "r²SCAN+rVV10 single point, 4 runs (cell with vacuum): from 29 s (24 atoms, 4 k-points) to 44 s (40 atoms, 2 k-points) on 4 vCPUs (AMD EPYC), summing to 2.5 min.", "r²SCAN+rVV10 single point with band energies, 4 runs (cell with vacuum): from 74 s (40 atoms, 9 k-points, bands at 20 k-points) to 2.9 min (64 atoms, 8 k-points, bands at 14 k-points) on 16 vCPUs (AMD EPYC), summing to 8.2 min.", "r²SCAN+rVV10 single point with band energies, 2 runs (8 atoms, bands at 1 k-point): 11 s (32 k-points) and 16 s (75 k-points) on 4 vCPUs (AMD EPYC).", "HSE06 single point (8 atoms, 75 k-points): 28 s on 16 vCPUs (AMD EPYC).", "HSE06 single point, 4 runs (cell with vacuum): from 46 s (24 atoms, 4 k-points) to 82 s (40 atoms, 2 k-points) on 16 vCPUs (AMD EPYC), summing to 4.1 min.", "Together these used 8.3 vCPU-hours.", "These runs were for 4 cuts of its faces together."]}}